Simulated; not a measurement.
{"formula": "YVO2(SeO3)2", "space_group": "Aem2", "property": "pair of antisites", "of": {"defect": "V and Y on each other's sites", "charge": 0}, "method": {"name": "r²SCAN supercell, relaxed in a fixed cell", "program": "dft", "known_error": "It wasn't checked against measurement; in our tests larger cells changed it by up to 0.52 eV, and may change it by more where the two atoms aren't neighbours or leave their sites."}, "notes": ["Only the neutral defect was calculated, though in a crystal with a gap a charged one may cost less.", "The remaining notes are on the crystal's structure and ground state.", "The gap in r²SCAN is typically 20 to 30% too narrow, by our tests."], "structure": {"cell": {"a": 10.58, "b": 7.255, "c": 8.055}, "sites": [["Y", "4a", 0, 0, 0], ["V", "4b", 0.5, 0, 0.0095], ["Se", "4c", 0.2021, 0.25, 0.311], ["Se", "4c", 0.2738, 0.25, 0.8523], ["O", "4b", 0.5, 0, 0.2079], ["O", "4c", 0.1229, 0.25, 0.9269], ["O", "4c", 0.1375, 0.25, 0.5093], ["O", "4c", 0.4664, 0.25, 0.4711], ["O", "8d", 0.1122, 0.0697, 0.2433], ["O", "8d", 0.3242, 0.0626, 0.9665]], "relaxed_in": "r²SCAN", "starting_structure": "a measured one from the Crystallography Open Database"}, "values": {"energy_to_exchange_two_nearby_atoms_eV": null}, "ground_state": {"method": "r²SCAN", "program": "dft", "energy_above_hull_meV_per_atom": 14, "magnetic_order": "none"}, "notes_on_the_results": {"notes": ["Its energy isn't settled. The crystal itself has a lower form, into which the defect lets it relax. With both atoms back on their own sites, the supercell of 96 atoms relaxes to 11 meV per atom under the crystal, or 1.01 eV in all. There V has moved furthest, by 0.18 Å, and to within 0.1 Å the space group is Pca2_1. In a supercell of 96 atoms that repeats every 10.8 Å, the calculation gave 4.60 eV for the exchange of V–Y (5.29 Å). The swap is set against the supercell relaxed without it, which lies 1.01 eV under the undistorted crystal. A lone swap's energy in this crystal may be very different, so nothing here counts as a value. A learned potential (PET-OMat) finds the crystal itself ready to distort, as DFT does, so DFT started from the undistorted crystal. Other minima weren't looked for, and one may be lower."]}, "run_times": {"this_property": ["The learned potential PET-OMat, relaxations of a supercell with an antisite pair (96 atoms, 1 defect position): 3.1 min on 16 vCPUs (AMD EPYC).", "r²SCAN relaxation in a fixed cell, 2 runs (96 atoms, 9 k-points): 1.7 min (11 steps) and 2.7 min (17 steps) on 16 vCPUs (AMD EPYC).", "r²SCAN single point, 4 runs (96 atoms): from 49 s (16 k-points) to 85 s (9 k-points, spin-polarised) on 16 vCPUs (AMD EPYC), summing to 4.3 min.", "r²SCAN single point, 2 runs (24 atoms): 17 s (36 k-points) and 26 s (64 k-points) on 4 vCPUs (AMD EPYC).", "Together these used 3.2 vCPU-hours.", "Its runs, timed or not, include those on the perfect crystal."]}}